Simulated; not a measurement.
{"formula": "Ba4PtTi2O10", "space_group": "Cmce", "property": "point defect", "of": {"defect": "interstitial O"}, "method": {"name": "HSE06 supercell at one k-point, with the atoms held where r²SCAN left them after a search in PBEsol, and corrected for its size", "program": "VASP 6.6.1, with our DFT code for the band gap and the permittivities, and pydefect 0.10.1 for the correction"}, "notes": ["Charges from 0 to −2 were calculated, in a supercell of 102 atoms whose images lie 11.0 Å apart. There, at one mean-value k-point, away from Γ, VASP relaxed nine defect structures with PBEsol, and then, with r²SCAN, the best at each charge that the defect held. A relaxation stops, often at its first step in the second functional, once it is predicted to gain under 4 meV more in the first or 8 meV in the second, and that gain is counted. One that runs out of steps may have up to 50 meV left. The size correction (after Kumagai and Oba) uses a static permittivity of 17 to 35 by axis.", "Only its likeliest places were calculated, so a lower one may have been missed. Only the nearest neighbours are listed, so longer bonds may be left out.", "In such a compound of Pt and Ti, HSE06's gap may be too wide as well as too narrow, and the levels' depths err with it.", "The remaining notes are on the crystal's structure and ground state.", "In our tests on compounds of Rh, Ir, Pd, Pt or Au with oxygen or a halogen, the gap in r²SCAN was typically 30 to 50% narrower than HSE06's, which may itself be too wide.", "With spin–orbit coupling a gap in r²SCAN is usually too narrow, so it needn't be nearer the real one than the gap without."], "caution": "Some of these results are doubtful; see the notes after them.", "values": {"host_band_gap_eV": 3.71, "stable_charges": [0, -2], "further_charges_may_be_stable": true, "transition_levels": [{"charges": "0/-2", "above_valence_band_eV": 2.25, "below_conduction_band_eV": 1.45}]}, "structure": {"cell": {"a": 5.786, "b": 13.403, "c": 13.134}, "sites": [["Ba", "8f", 0, 0.0306, 0.3593], ["Ba", "8f", 0, 0.2346, 0.1049], ["Pt", "4a", 0, 0, 0], ["Ti", "8f", 0, 0.1368, 0.8444], ["O", "8e", 0.25, 0.3767, 0.25], ["O", "8f", 0, 0.0352, 0.151], ["O", "8f", 0, 0.2302, 0.351], ["O", "16g", 0.2251, 0.1095, 0.9615]], "relaxed_in": "r²SCAN", "starting_structure": "a calculated one from the Materials Project"}, "ground_state": {"method": "r²SCAN", "program": "our DFT code", "energy_above_hull_meV_per_atom": 0, "magnetic_order": "none"}, "notes_on_the_results": {"notes": ["VASP then ran HSE06 on three of the defect's structures and on the perfect cell, with the atoms held. Those are the states that were stable in r²SCAN or might become so, and the hybrid hasn't tested any other charge. The valence-band top is the perfect cell's highest level, moved by r²SCAN's step from its k-point to the true top, and the gap of 3.7 eV is HSE06's by our DFT code. These values leave out spin–orbit coupling, which narrows the ground state's gap by 0.11 eV.", "As the Fermi level rises through the gap, the defect's charge goes from 0 to −2. (0/−2) lies 2.25 eV above the valence-band top and 1.45 eV below the conduction-band bottom. It takes more than one electron at once (negative U), and there the charge −1 lies 0.28 eV higher. No positive state was found to be stable in the gap.", "Counting from the valence-band top, the study from r²SCAN's energies, in the same gap, has (0/−2) at 2.15 eV.", "At a charge of −2, it has 4 Ba at 2.47 Å and 5 O at 2.72 to 3.00 Å. At a charge of 0, it has 1 O at 1.47 Å.", "At a charge of 0, HSE06 leaves a force of 1.1 eV/Å, net of any in the perfect cell, on an atom, so that state might gain up to some tenths of an eV by relaxing.", "No run was made at a positive charge, since the search stops where PBEsol shows no level of the defect's own for more holes, so such a state isn't ruled out.", "The remaining notes are on the crystal's structure and ground state.", "The ground state's band edges weren't searched for again with spin–orbit coupling, so its gap with that may be too wide."], "on_the_method": {"known_error": "This sort of defect wasn't checked systematically, but donors' levels deeper than 0.1 eV were 0.3 eV from measured ones on average, and anion vacancies' 0.5 eV."}}, "run_times": {"this_property": ["Our DFT code, HSE06 single point with band energies (34 atoms, 24 k-points, bands at 1 k-point): 3.3 min on 32 vCPUs (AMD EPYC).", "Our DFT code, r²SCAN single point with band energies (34 atoms, 75 k-points, bands at 4 k-points): 15 s on 16 vCPUs (AMD EPYC).", "Our DFT code, r²SCAN DFPT Γ-point phonons, permittivity and Born charges with their ground state (34 atoms, 30 k-points, further k-points of its own for the field's response): 3.3 min on 16 vCPUs (AMD EPYC).", "pydefect, finite-size charge corrections, 8 runs: 2 to 3 s each on 4 vCPUs (AMD EPYC), summing to 23 s.", "Its runs, timed or not, include those on the perfect crystal, and the semilocal search for the defect's structures."]}}